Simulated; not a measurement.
{"series": "Guests put into the same voids of amorphous Hf₄₁Si₁₁N₄₈, in which only the guest changes", "guest": "P", "host": "amorphous Hf₄₁Si₁₁N₄₈", "what": "One extra P atom, put in turn into each cell's roomiest void and the roomiest that lies 4.5 Å or more from that, and the lowest way that was found out of the place in which it comes to rest. That can be the site of a host atom, which it has pushed away. These are single hops, often uphill or with neighbours moving too, and not a path across the film.", "method": "Plane-wave PAW DFT in our DFT code, in neutral cells at the host's own lattice, with a Gaussian smearing of 0.1 eV and no vibrational terms. r²SCAN relaxed the atoms to about 0.025 eV/Å, and ran climbing-image elastic bands to 0.06, at the one k-point (¼, ¼, ¼) and without the program's default test that a top has only one unstable direction. Its energies are single points with a search for lower electronic states, on a shifted 2×2×2 mesh, with a smooth cutoff centred on 510 eV, and are extrapolated to no smearing. PBEsol and RPBE have the same structures, scaled to the host's volume in that functional, with no relaxation or search of their own, so a very low barrier can come out negative. They start from r²SCAN's state, or for a foreign guest from V to Ni afresh, with a moment on it.", "search": "The learned potential PET-MAD-S 1.6 let the guest fall, up to six times, to any lower state that it found within 2 Å or behind a barrier under 0.3 eV. It then pulled it in up to 16 directions until it rested in a well 2 Å or more away, and relaxed up to six of those paths. r²SCAN ran up to four of the lowest. From r²SCAN's start, another learned potential then made bands to up to 32 points around the guest, and r²SCAN ran up to three of the lowest. Where r²SCAN met a lower start, both searches proposed again from there, for up to six rounds in all. r²SCAN's lowest band from the last start that moves the guest 1.8 Å or more is given, with any that ends in a well preferred.", "definitions": "The solution energy is the cell's with the guest, less the host's and that of an atom of the guest's element. Where the host relaxed to a lower state once the guest was taken out, that state is the reference (host_settled_by_eV). The barrier is the path's top over its start, and the top over the element is the sum of those two. Any settling of the glass along the path counts in its top and end. An element's reference is its crystal, relaxed in each functional: black P, which swells by over 30% in RPBE. A rate is (kT/h) exp(−barrier/kT), with that prefactor assumed, for a guest that is already at the start. It ignores the hop back, and so is no rate of diffusion. Neighbours lie within 0.45 Å of the sum of the two covalent radii. Charges and volumes are Bader's, and are null where the program warned of unstable basins at or beside the guest, and for Be, whose charges proved erratic. Moments are Hirshfeld's, and in a host that is otherwise no magnet a small one on the cell alone may be an artefact. atoms_near lists those within 3.6 Å of the guest, by their x, y and z from it in Å. band is at the one k-point, and gives each image's distance of the guest from its start in Å, and its energy in eV. Of the other bands, an unfinished one was usually stopped as too high, so its top is no saddle, and one to no well ends under 0.05 eV below its top. band's_warnings are the program's own codes. estimated_change_at_a_relaxed_volume_eV comes from the pressures and the bulk modulus, and isn't included in any value.", "lab_check": "This missed its check. It rests on three loose measurements of Cu's activation energy, with a mark of 25% on average. The last probably includes the energy of solution, and our mean top over the element is 58% under it. We found no value that we could use for amorphous Ta–N, Ta–Si–N, Ti–Si–N, W–N or a carbide. In 32 scored cases in metallic glasses the same barrier was on average 53% off, and too low in all. So these single hops' barriers and rates shouldn't be taken for those of long-range diffusion. No solution energy was checked.", "known_errors": "Sites differ, so in nitrides and carbides a case's mean solution energy has a standard error of about 0.24 eV (34% of its typical size), and its mean barrier one of 0.23 eV (18%). In other hosts those are 0.16 eV (26%) and 0.18 eV (16%). A missed path leaves a barrier too high, and a missed site leaves a solution energy too high and usually its barrier too low. A settling of the glass that no run exposed counts as binding, and leaves a solution energy too low. The later rounds of the search lowered the first round's top by over 0.1 eV in 161 of 791 voids. In 5% of hops the motion across the top is chiefly the host's, so the barrier of the guest's own step may differ. In 15 cases, a search twice as hard from another seed moved 90 solution energies by a mean of 0.24 eV (31% of their mean size): 22 down and 14 up by over 0.1 eV, and at worst by 2.0. It moved 88 barriers by a mean of 0.29 eV (22% of their mean size): 22 down and 24 up by over 0.1 eV, and at worst by 2.5. It moved those 15 cases' mean barriers by a mean of 0.16 eV (12% of their mean size). Going from the one k-point to the mesh moved 1309 barriers of voids and vacancies by a mean of 0.05 eV (5% of their mean size), and a 3×3×3 mesh then moved 16 voids' barriers by a mean of 0.02 eV (1% of their mean size). VASP's r²SCAN, on the same structures, differed from 23 barriers by a mean of 0.005 eV (0.5% of their mean size). The test of a top's order left 13 voids' barriers unchanged, 12 of them in metallic glasses. Three more, in trial cells of nitrides, gave no comparison, as the repeat found a lower start. No larger cell was tried.", "the_host": {"cells": "3 periodic cells with no surface, chosen from four or five for a low energy and no strong Bragg peak, though so small a cell can be partly ordered or demixed. Learned potentials quenched them from the melt (NEP89, under 1 GPa, at about 600 K/ps; PET-MAD-S 1.6 at about 300 K/ps), with springs to keep hot anions from pairing. The learned PET-MAD-S 1.6 annealed each briefly and kept whichever of 430 or more local disturbances, swaps of unlike atoms among them, lowered it, and r²SCAN relaxed it to about zero stress. Such a glass can still settle further, and a deposited film can be more porous, less pure or crystalline.", "atoms_in_a_cell": {"Hf": 46, "N": 54, "Si": 12}, "in_r²SCAN_without_spin": {"density_g_cm3": 9.89, "one_cell's_rough_bulk_modulus_GPa": 170, "states_at_the_Fermi_level_per_eV_and_atom": 0.15, "mean_Bader_charges_e": {"Hf": 2.19, "N": -1.85, "Si": -0.09}}}, "over_the_voids": {"solution_energy_eV": {"count": 6, "mean": {"r²SCAN": -0.88, "PBEsol": -0.78, "RPBE": -0.61}, "r²SCAN's_range": [-1.36, -0.61], "r²SCAN's_standard_error": 0.11, "methods'_agreement_beyond_0.05_eV": {"on_each_member's_sign": {"agree": 6, "disagree": 0}, "on_each_pair's_order": {"agree": 7, "disagree": 3, "too_close_to_tell": 5}}}, "barrier_eV": {"count": 6, "mean": {"r²SCAN": 1.74, "PBEsol": 1.6}, "r²SCAN's_range": [1.25, 2.2], "r²SCAN's_standard_error": 0.16, "methods'_agreement_beyond_0.05_eV": {"on_each_member's_sign": {"agree": 6, "disagree": 0}, "on_each_pair's_order": {"agree": 11, "disagree": 1, "too_close_to_tell": 3}}}, "top_over_the_element_eV": {"count": 6, "mean": {"r²SCAN": 0.86, "PBEsol": 0.82, "RPBE": 0.94}, "r²SCAN's_range": [0.51, 1.21], "r²SCAN's_standard_error": 0.12, "methods'_agreement_beyond_0.05_eV": {"on_each_member's_sign": {"agree": 6, "disagree": 0}, "on_each_pair's_order": {"agree": 10, "disagree": 1, "too_close_to_tell": 4}}}}, "voids": [{"cell": 1, "solution_energy_eV": {"r²SCAN": -0.81, "PBEsol": -0.7, "RPBE": -0.64}, "barrier_eV": {"r²SCAN": 2.02, "PBEsol": 1.85, "RPBE": 1.8}, "top_over_the_element_eV": {"r²SCAN": 1.21, "PBEsol": 1.15, "RPBE": 1.16}, "end_over_start_eV": {"r²SCAN": 1.8, "PBEsol": 1.56, "RPBE": 1.61}, "log10_of_the_hop's_rate_per_s": {"100 °C": {"r²SCAN": -14.4, "PBEsol": -12.1, "RPBE": -11.5, "spread": 2.9}, "400 °C": {"r²SCAN": -2.0, "PBEsol": -0.7, "RPBE": -0.4, "spread": 1.6}}, "in_r²SCAN": {"start's_distance_from_the_void_Å": 3.3, "at_the_start": {"neighbours": {"Hf": {"count": 4, "shortest_Å": 2.6, "mean_Å": 2.74}, "Si": {"count": 1, "shortest_Å": 2.32, "mean_Å": 2.32}}, "charge_e": -1.66, "volume_Å³": 26.5, "moment_μB": 0.0, "atoms_near": "Si 2.12 0.02 0.96; Hf 1.28 -0.56 -2.19; Hf -0.77 0.23 2.56; Hf -0.90 -2.56 -0.81; Hf -2.21 0.57 -1.69; N -2.65 -1.43 -0.66; Si 1.72 -2.37 1.17; N -0.74 -0.31 -3.06; N 1.11 3.17 -0.26; Hf 0.10 3.21 1.50; N -1.52 2.17 2.37"}, "host_atoms_displaced_over_1_Å_at_the_start": {"Si": 1}, "rise_in_the_cell's_pressure_on_insertion_GPa": 1.14, "estimated_change_at_a_relaxed_volume_eV": {"solution_energy": -0.04, "barrier": -0.15}, "at_the_top": {"neighbours": {"Hf": {"count": 2, "shortest_Å": 2.48, "mean_Å": 2.59}, "Si": {"count": 1, "shortest_Å": 2.19, "mean_Å": 2.19}}, "charge_e": -1.59, "volume_Å³": 28.7, "moment_μB": 0.0, "atoms_near": "Si 1.67 -1.08 0.91; Hf -1.11 -0.95 -2.00; Hf -1.09 1.41 2.04; N -2.88 -0.23 -1.26; Si 2.71 1.15 1.13; Si 1.25 0.46 2.90; N -0.79 1.01 -2.97; Hf -0.13 -3.20 0.77; N -2.64 0.16 2.00; Hf 1.85 -2.23 -1.69; N -0.52 -3.09 -1.41"}, "moving_most_across_the_top": "the guest", "at_the_end": {"neighbours": {"Hf": {"count": 4, "shortest_Å": 2.57, "mean_Å": 2.69}, "Si": {"count": 1, "shortest_Å": 2.16, "mean_Å": 2.16}}, "charge_e": -1.61, "volume_Å³": 24.6, "moment_μB": 0.0}, "jump_Å": 2.16, "neighbours_left_behind": 3, "other_atoms_that_moved_over_1_Å": ["N 1.1"], "band": [[0.0, 0.0], [0.1, 0.51], [0.2, 0.85], [0.3, 1.37], [1.0, 1.75], [1.4, 2.01], [2.2, 1.84]], "other_bands'_tops_eV": ["2.22", "2.86", "2.50 (unfinished)", "3.62 (unfinished)"], "proposed_paths_that_gave_no_band": 1, "moved_with_spin": false, "rise_in_the_cell's_pressure_from_start_to_top_GPa": 1.38}}, {"cell": 1, "took_the_site_of_a_host_atom": "Si", "solution_energy_eV": {"r²SCAN": -0.73, "PBEsol": -0.93, "RPBE": -0.55}, "barrier_eV": {"r²SCAN": 1.94, "PBEsol": 1.92, "RPBE": 1.76}, "top_over_the_element_eV": {"r²SCAN": 1.2, "PBEsol": 0.99, "RPBE": 1.21}, "end_over_start_eV": {"r²SCAN": 0.66, "PBEsol": 0.71, "RPBE": 0.64}, "log10_of_the_hop's_rate_per_s": {"100 °C": {"r²SCAN": -13.3, "PBEsol": -13.0, "RPBE": -10.9, "spread": 2.4}, "400 °C": {"r²SCAN": -1.4, "PBEsol": -1.2, "RPBE": -0.1, "spread": 1.3}}, "in_r²SCAN": {"start's_distance_from_the_void_Å": 2.1, "at_the_start": {"neighbours": {"Hf": {"count": 5, "shortest_Å": 2.57, "mean_Å": 2.68}, "Si": {"count": 1, "shortest_Å": 2.4, "mean_Å": 2.4}}, "charge_e": -1.59, "volume_Å³": 23.0, "moment_μB": 0.0, "atoms_near": "Si 2.01 -1.19 -0.58; Hf 1.72 0.18 1.90; Hf -2.07 1.16 -1.02; Hf -0.88 1.51 1.93; Hf 1.68 2.10 -0.32; Hf 0.17 -2.87 0.56; Si 0.68 1.06 -2.68; N -0.14 -0.13 3.09; N 0.94 2.42 1.74; Si -0.30 -1.02 -2.95; N -2.77 1.50 1.09; N -1.86 -2.97 -0.12"}, "host_atoms_displaced_over_1_Å_at_the_start": {"Si": 2}, "rise_in_the_cell's_pressure_on_insertion_GPa": 0.34, "estimated_change_at_a_relaxed_volume_eV": {"solution_energy": 0.0, "barrier": -0.08}, "at_the_top": {"neighbours": {"Hf": {"count": 4, "shortest_Å": 2.46, "mean_Å": 2.73}, "Si": {"count": 2, "shortest_Å": 2.22, "mean_Å": 2.24}}, "charge_e": null, "moment_μB": 0.0, "atoms_near": "Si 0.53 -2.10 0.47; Si -1.57 0.23 -1.61; Hf 0.58 2.17 1.02; Hf 0.22 -0.43 2.68; Hf 2.75 -0.52 0.57; Hf 1.01 -1.32 -2.36; Si 2.05 1.71 -1.20; N 2.02 0.72 2.20; N 2.76 0.09 -1.53; Si -1.73 -1.97 -1.91; N -0.63 1.75 2.72; N -0.89 3.26 -0.07; Si 0.47 1.09 -3.32"}, "moving_most_across_the_top": "the guest", "at_the_end": {"neighbours": {"Hf": {"count": 4, "shortest_Å": 2.49, "mean_Å": 2.74}, "Si": {"count": 2, "shortest_Å": 2.25, "mean_Å": 2.31}}, "charge_e": -1.59, "volume_Å³": 20.4, "moment_μB": 0.0}, "jump_Å": 2.25, "neighbours_left_behind": 3, "other_atoms_that_moved_over_1_Å": ["Si 2.5", "N 1.3"], "band": [[0.0, 0.0], [0.9, 0.88], [1.9, 1.83], [2.1, 1.8], [2.3, 1.43], [2.3, 0.88], [2.2, 0.7]], "other_bands'_tops_eV": ["2.16", "2.16", "2.20 (unfinished)", "2.36 (unfinished)", "2.64 (unfinished)"], "moved_with_spin": false, "rise_in_the_cell's_pressure_from_start_to_top_GPa": 1.32}}, {"cell": 2, "doubts": ["Some of these results are doubtful; see the notes after them."], "solution_energy_eV": {"r²SCAN": -1.01, "PBEsol": -0.69, "RPBE": -0.59}, "barrier_eV": {"r²SCAN": 1.73, "PBEsol": 1.43, "RPBE": 1.6}, "top_over_the_element_eV": {"r²SCAN": 0.72, "PBEsol": 0.74, "RPBE": 1.01}, "end_over_start_eV": {"r²SCAN": 1.15, "PBEsol": 0.89, "RPBE": 1.17}, "log10_of_the_hop's_rate_per_s": {"100 °C": {"r²SCAN": -10.4, "PBEsol": -6.5, "RPBE": -8.7, "spread": 3.9}, "400 °C": {"r²SCAN": 0.2, "PBEsol": 2.4, "RPBE": 1.2, "spread": 2.2}}, "in_r²SCAN": {"start's_distance_from_the_void_Å": 0.6, "at_the_start": {"neighbours": {"Hf": {"count": 6, "shortest_Å": 2.61, "mean_Å": 2.85}}, "volume_Å³": 25.2, "moment_μB": 0.0, "cell's_moment_μB": 0.9, "atoms_near": "Hf -2.51 0.70 0.14; Hf 2.52 0.67 -0.52; Hf 1.17 -2.26 0.89; N 1.35 2.24 -1.17; Hf 0.15 2.87 0.40; N -0.91 -2.49 1.33; Hf 0.57 -1.21 -2.68; N 0.49 -2.92 -1.25; Hf -1.60 -2.68 -0.77; N -2.07 1.73 -1.83; N 3.01 -1.38 0.14; N 1.40 2.26 1.99; Hf -0.81 -1.14 3.10; N -3.20 -1.14 -0.31; N 1.38 -1.46 2.79; N -2.65 0.23 2.18; N 2.54 -0.24 -2.42"}, "host_atoms_displaced_over_1_Å_at_the_start": {"Hf": 2, "N": 4}, "rise_in_the_cell's_pressure_on_insertion_GPa": 0.03, "estimated_change_at_a_relaxed_volume_eV": {"solution_energy": 0.0, "barrier": -0.01}, "at_the_top": {"neighbours": {"Hf": {"count": 4, "shortest_Å": 2.37, "mean_Å": 2.62}}, "charge_e": -1.31, "volume_Å³": 28.0, "moment_μB": 0.0, "atoms_near": "Hf 1.80 1.39 -0.66; Hf -1.81 -1.21 -1.09; N -1.50 -1.91 0.87; Hf 1.05 0.91 2.26; Hf -2.03 -0.45 2.16; N 1.04 2.73 0.77; N -1.00 1.46 2.47; N 2.97 0.58 0.94; N -0.78 -0.13 -3.10; N 1.51 -1.07 2.66; Hf 0.62 -2.80 1.82; N 2.63 0.21 -2.25; N -3.13 0.47 -1.52"}, "moving_most_across_the_top": "the guest", "at_the_end": {"neighbours": {"Hf": {"count": 6, "shortest_Å": 2.44, "mean_Å": 2.73}}, "charge_e": -1.47, "volume_Å³": 24.9, "moment_μB": 0.0, "cell's_moment_μB": 0.7}, "jump_Å": 3.73, "neighbours_left_behind": 4, "other_atoms_that_moved_over_1_Å": [], "band": [[0.0, 0.0], [0.0, 0.07], [0.3, 0.21], [0.8, 0.53], [1.4, 0.86], [2.0, 1.23], [2.6], [3.2, 1.22], [3.6, 1.01], [3.6, 1.15], [3.7, 1.04]], "band's_warnings": ["neb_end_point"], "other_bands'_tops_eV": ["1.55", "1.55", "1.62", "1.74 (unfinished)"], "proposed_paths_that_gave_no_band": 1, "moved_with_spin": false, "rise_in_the_cell's_pressure_from_start_to_top_GPa": 0.4}, "notes_on_the_results": {"doubts": ["The single points' electronic states put r²SCAN's barrier about 0.1 eV higher than those in which the atoms were moved."]}}, {"cell": 2, "solution_energy_eV": {"r²SCAN": -0.75, "PBEsol": -0.44, "RPBE": -0.6}, "barrier_eV": {"r²SCAN": 1.25, "PBEsol": 1.05, "RPBE": 1.17}, "top_over_the_element_eV": {"r²SCAN": 0.51, "PBEsol": 0.61, "RPBE": 0.57}, "end_over_start_eV": {"r²SCAN": 0.94, "PBEsol": 0.68, "RPBE": 0.86}, "log10_of_the_hop's_rate_per_s": {"100 °C": {"r²SCAN": -4.0, "PBEsol": -1.3, "RPBE": -2.9, "spread": 2.7}, "400 °C": {"r²SCAN": 3.8, "PBEsol": 5.3, "RPBE": 4.4, "spread": 1.5}}, "host_settled_by_eV": {"r²SCAN": 0.17}, "in_r²SCAN": {"start's_distance_from_the_void_Å": 1.8, "at_the_start": {"neighbours": {"Hf": {"count": 6, "shortest_Å": 2.49, "mean_Å": 2.74}}, "charge_e": -1.62, "volume_Å³": 26.1, "moment_μB": 0.0, "cell's_moment_μB": 0.7, "atoms_near": "Hf 2.17 0.16 -1.21; Hf 1.20 -0.20 2.42; Hf -1.00 -2.08 -1.45; Hf -1.63 -1.30 1.77; N -0.77 0.85 2.50; Hf -0.39 2.46 1.21; N -0.77 -2.73 0.51; Hf -2.83 0.87 -0.60; N 2.43 2.02 -0.60; N -2.49 -0.64 -2.02; N -1.88 2.71 -0.25; N -3.31 -0.30 0.97; N 0.07 -1.30 -3.21; N 2.00 -2.07 2.15"}, "host_atoms_displaced_over_1_Å_at_the_start": {"N": 2}, "rise_in_the_cell's_pressure_on_insertion_GPa": 2.43, "estimated_change_at_a_relaxed_volume_eV": {"solution_energy": -0.11, "barrier": 0.05}, "at_the_top": {"neighbours": {"Hf": {"count": 5, "shortest_Å": 2.41, "mean_Å": 2.74}}, "charge_e": -1.4, "volume_Å³": 25.6, "moment_μB": 0.0, "cell's_moment_μB": 0.4, "atoms_near": "Hf -2.41 0.05 -0.16; N 1.94 1.03 -1.44; Hf 2.63 -0.10 0.14; Hf 0.87 2.51 0.10; N 1.64 -1.45 1.75; Hf -0.49 -1.49 2.39; N -1.73 1.05 -2.21; N 1.95 1.57 1.70; Hf 0.29 1.41 -2.81; N -2.52 -0.40 1.90; N -0.41 -3.12 0.81; N -2.68 -1.72 -1.00; Hf 1.63 -3.11 0.42; N 0.31 0.14 3.54"}, "moving_most_across_the_top": "the guest", "at_the_end": {"neighbours": {"Hf": {"count": 6, "shortest_Å": 2.59, "mean_Å": 2.78}}, "charge_e": -1.49, "volume_Å³": 24.2, "moment_μB": 0.0, "cell's_moment_μB": 0.5}, "jump_Å": 4.09, "neighbours_left_behind": 5, "other_atoms_that_moved_over_1_Å": ["N 1.2"], "band": [[0.0, 0.0], [0.1, 0.03], [0.3, 0.22], [0.4, 0.23], [1.1, 0.57], [1.7, 0.57], [2.5, 0.87], [3.1, 1.18], [3.3, 1.07], [4.0, 0.78], [4.1, 0.82]], "band's_warnings": ["neb_end_point"], "other_bands'_tops_eV": ["1.29", "1.39", "2.30 (unfinished)", "1.61 (unfinished)"], "moved_with_spin": false, "rise_in_the_cell's_pressure_from_start_to_top_GPa": -0.48}}, {"cell": 3, "solution_energy_eV": {"r²SCAN": -0.61, "PBEsol": -0.65, "RPBE": -0.32}, "barrier_eV": {"r²SCAN": 1.28, "PBEsol": 1.28, "RPBE": 1.17}, "top_over_the_element_eV": {"r²SCAN": 0.68, "PBEsol": 0.64, "RPBE": 0.86}, "end_over_start_eV": {"r²SCAN": 0.76, "PBEsol": 0.94, "RPBE": 0.65}, "log10_of_the_hop's_rate_per_s": {"100 °C": {"r²SCAN": -4.5, "PBEsol": -4.4, "RPBE": -2.9, "spread": 1.6}, "400 °C": {"r²SCAN": 3.5, "PBEsol": 3.5, "RPBE": 4.4, "spread": 0.9}}, "host_settled_by_eV": {"r²SCAN": 0.12}, "in_r²SCAN": {"start's_distance_from_the_void_Å": 0.4, "at_the_start": {"neighbours": {"Hf": {"count": 6, "shortest_Å": 2.56, "mean_Å": 2.88}, "Si": {"count": 1, "shortest_Å": 2.39, "mean_Å": 2.39}}, "charge_e": -1.45, "volume_Å³": 23.2, "moment_μB": 0.0, "cell's_moment_μB": 0.7, "atoms_near": "Si 2.04 0.41 -1.18; Hf 0.54 2.50 0.14; Hf -1.42 0.13 2.33; N -2.71 -0.22 0.71; Hf -2.09 -1.88 -0.31; N 1.45 -0.83 -2.28; Hf 1.61 -2.36 -0.80; Hf 2.48 0.01 1.62; N 1.80 -2.07 1.21; N -0.45 -2.68 -1.54; N -0.48 2.08 2.30; Hf -0.69 -1.10 -2.96; N 2.24 2.22 1.35; N 0.12 -0.94 3.37; N -2.71 -0.64 -2.22"}, "host_atoms_displaced_over_1_Å_at_the_start": {}, "rise_in_the_cell's_pressure_on_insertion_GPa": 0.46, "estimated_change_at_a_relaxed_volume_eV": {"solution_energy": 0.0, "barrier": -0.01}, "at_the_top": {"neighbours": {"Hf": {"count": 4, "shortest_Å": 2.51, "mean_Å": 2.61}}, "charge_e": -1.45, "volume_Å³": 24.5, "moment_μB": 0.0, "cell's_moment_μB": 0.3, "atoms_near": "Hf 1.07 -1.46 -1.74; Hf 2.05 1.44 0.45; Hf -0.89 -1.95 1.56; Hf -2.13 1.05 1.32; N -0.80 0.03 2.70; Si 1.71 1.36 -2.32; N -1.19 -1.67 -2.46; N 2.38 -2.14 -0.11; N 0.68 0.15 -3.17; N -1.09 2.91 1.00; Si 2.30 -1.76 1.58; N -3.17 0.82 -0.45; Hf -2.91 -0.98 -1.32; N -2.59 -2.10 0.45; Hf 1.10 -0.17 3.29"}, "moving_most_across_the_top": "the guest", "at_the_end": {"neighbours": {"Hf": {"count": 5, "shortest_Å": 2.51, "mean_Å": 2.63}}, "charge_e": -1.6, "volume_Å³": 24.3, "moment_μB": 0.0}, "jump_Å": 2.23, "neighbours_left_behind": 4, "other_atoms_that_moved_over_1_Å": ["N 1.8", "N 1.1"], "band": [[0.0, 0.0], [0.2, 0.28], [0.5, 1.08], [0.7, 1.18], [1.0, 1.04], [0.9, 1.1], [1.0, 1.02], [1.3, 1.08], [1.6, 1.24], [2.1, 1.12], [2.2, 0.79]], "other_bands'_tops_eV": ["1.27", "1.31", "1.43 (unfinished)", "2.04 (unfinished)", "2.22 (unfinished)"], "proposed_paths_that_gave_no_band": 1, "moved_with_spin": false, "rise_in_the_cell's_pressure_from_start_to_top_GPa": 0.44}}, {"cell": 3, "solution_energy_eV": {"r²SCAN": -1.36, "PBEsol": -1.26, "RPBE": -0.99}, "barrier_eV": {"r²SCAN": 2.2, "PBEsol": 2.08, "RPBE": 1.81}, "top_over_the_element_eV": {"r²SCAN": 0.84, "PBEsol": 0.82, "RPBE": 0.82}, "end_over_start_eV": {"r²SCAN": 1.08, "PBEsol": 0.77, "RPBE": 0.9}, "log10_of_the_hop's_rate_per_s": {"100 °C": {"r²SCAN": -16.8, "PBEsol": -15.1, "RPBE": -11.6, "spread": 5.2}, "400 °C": {"r²SCAN": -3.3, "PBEsol": -2.4, "RPBE": -0.4, "spread": 2.9}}, "in_r²SCAN": {"start's_distance_from_the_void_Å": 1.8, "at_the_start": {"neighbours": {"Hf": {"count": 4, "shortest_Å": 2.61, "mean_Å": 2.76}, "Si": {"count": 1, "shortest_Å": 2.18, "mean_Å": 2.18}}, "charge_e": -1.69, "volume_Å³": 25.4, "moment_μB": 0.0, "cell's_moment_μB": 0.6}, "host_atoms_displaced_over_1_Å_at_the_start": {"N": 6}, "rise_in_the_cell's_pressure_on_insertion_GPa": 0.73, "estimated_change_at_a_relaxed_volume_eV": {"solution_energy": -0.01, "barrier": -0.1}, "at_the_top": {"neighbours": {"Hf": {"count": 4, "shortest_Å": 2.52, "mean_Å": 2.72}, "Si": {"count": 1, "shortest_Å": 2.08, "mean_Å": 2.08}}, "charge_e": -1.76, "volume_Å³": 24.9, "moment_μB": 0.0, "cell's_moment_μB": 0.5, "atoms_near": "Si 1.73 -1.10 -0.33; Hf -1.68 1.06 1.54; Hf -1.79 0.14 -1.87; N -1.35 2.26 -1.08; Hf 1.54 1.26 -2.09; Hf 2.13 1.66 1.03; N 0.10 2.28 1.84; N -3.12 0.29 -0.08; N -0.40 -1.00 -3.02; N 2.44 -2.24 0.78; Hf -0.97 -1.84 2.70; N 2.39 0.22 2.57; Si -3.19 -1.15 0.96; Hf -0.06 3.60 -0.09"}, "moving_most_across_the_top": "the guest", "at_the_end": {"neighbours": {"Hf": {"count": 5, "shortest_Å": 2.55, "mean_Å": 2.8}, "Si": {"count": 1, "shortest_Å": 2.24, "mean_Å": 2.24}}, "charge_e": -1.72, "volume_Å³": 23.9, "moment_μB": 0.0}, "jump_Å": 2.32, "neighbours_left_behind": 2, "other_atoms_that_moved_over_1_Å": ["Si 2.0"], "band": [[0.0, 0.0], [0.0, 0.26], [0.1, 0.4], [0.3, 0.73], [0.9, 1.71], [1.4, 2.24], [1.9, 2.01], [1.9, 2.04], [2.0, 1.46], [2.1, 1.14], [2.3, 1.1]], "other_bands'_tops_eV": ["2.84", "2.66 (unfinished)", "3.08 (unfinished)", "3.49 (unfinished)", "3.54 (unfinished)"], "proposed_paths_that_gave_no_band": 1, "moved_with_spin": false, "rise_in_the_cell's_pressure_from_start_to_top_GPa": 1.29}}], "run_times": ["a search for paths on the learned potential PET-MAD-S 1.6 (113 atoms): 3,627 s on 16 vCPUs (Intel Xeon).", "r²SCAN relaxations and elastic bands in our DFT code, for a guest in a void, 15 runs (113 atoms): 49 to 142 s each on one H100.", "searches for saddles and their ends with a learned potential, and not DFT, 6 runs (113 atoms): 26 to 93 s each on one shared H100.", "searches for lower electronic states, and single points in r²SCAN, PBEsol and RPBE, in our DFT code, 11 runs (112 to 113 atoms): 39 to 190 s each on one H100.", "a search for paths on the learned potential PET-MAD-S 1.6, 3 runs (113 atoms): 1,648 to 1,829 s each on 4 vCPUs (Intel Xeon).", "r²SCAN relaxation of an element's crystal in our DFT code (4 atoms): 27 s on 8 vCPUs (AMD EPYC).", "PBEsol relaxation of an element's crystal in our DFT code (4 atoms): 21 s on 8 vCPUs (AMD EPYC).", "RPBE relaxation of an element's crystal in our DFT code (4 atoms): 36 s on 8 vCPUs (AMD EPYC)."]}